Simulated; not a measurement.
{"formula": "Sc2Ir", "space_group": "Pnma", "property": "plasma frequency and Fermi velocity", "method": {"name": "r²SCAN", "program": "The DFT code and BoltzTraP2 26.3.1", "known_error": "In our tests on 28 metals, its plasma frequencies missed the measured ones by 13% in the median and were mostly too high, most of all in the magnets Fe and FeSn, at 1.7 and 2.6 times the measured."}, "notes": ["BoltzTraP2 interpolated the bands from 385 irreducible k-points. The sums over the Fermi surface are at 300 K, without spin–orbit coupling. The plasma frequency is Drude's, unscreened. All electrons are taken to have one mean free path λ, which isn't calculated. Correlations that make electrons heavier are left out."], "values": {"plasma_frequency_eV": 2.26, "rms_fermi_velocity_1e5_m_per_s": 1.74, "resistivity_times_mean_free_path_1e-16_ohm_m2": 18.2, "lowest_plasma_frequency_eV": 2.09, "highest_plasma_frequency_eV": 2.47, "resistivity_times_mean_free_path_along_best_axis_1e-16_ohm_m2": 16.0, "resistivity_times_mean_free_path_along_worst_axis_1e-16_ohm_m2": 20.1}, "structure": {"cell": {"a": 6.796, "b": 4.197, "c": 8.39}, "sites": [["Sc", "4c", 0.0097, 0.25, 0.1629], ["Sc", "4c", 0.1454, 0.25, 0.5751], ["Ir", "4c", 0.2446, 0.25, 0.8987]], "relaxed_in": "r²SCAN", "starting_structure": "a calculated one from the Alexandria database"}, "ground_state": {"method": "r²SCAN", "program": "dft", "energy_above_hull_meV_per_atom": 25, "magnetic_order": "none"}, "notes_on_the_results": {"notes": ["The plasma frequency is 2.47 eV along b, 2.21 along c and 2.09 along a, with a root mean square of 2.26. On their own k-mesh, these sums have 1.29 states per eV and atom at the Fermi level.", "The resistivity times λ is 16.0 × 10⁻¹⁶ Ω m² along b, 19.1 along c and 20.1 along a, with a harmonic mean of 18.2."]}, "run_times": {"this_property": ["r²SCAN single point with band energies, 5 runs (12 atoms, 200 k-points): from 10 s (bands at 69 k-points) to 29 s (bands at 320 k-points) on 16 vCPUs (Intel Xeon), summing to 98 s.", "BoltzTraP2, band interpolation and Boltzmann transport, 3 runs (12 atoms, 8 bands): from 4 s (69 irreducible k-points) to 4 s (385 irreducible k-points) on 4 vCPUs (Intel Xeon), summing to 12 s.", "Together these used 27 vCPU-minutes."]}}